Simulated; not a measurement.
{"formula": "SrSO4", "space_group": "I4_1/a", "property": "band gap", "method": {"name": "HSE06, without phonons or spin–orbit coupling, but for the values that name the coupling", "program": "dft"}, "notes": ["HSE06's band edges were sought on its k-mesh, at points where the ground state's bands lie at or near their edges, and where its own levels pointed to a narrower gap. So a place that symmetry doesn't fix is usually taken from those bands, and is only rough.", "Coordinates of k are in the reciprocal axes of the conventional cell."], "structure": {"origin_choice": 2, "cell": {"a": 5.018, "c": 12.175}, "sites": [["Sr", "4a", 0, 0.25, 0.125], ["S", "4b", 0, 0.25, 0.625], ["O", "16f", 0.0851, 0.0211, 0.6933]], "relaxed_in": "r²SCAN", "starting_structure": "a calculated one from the Open Quantum Materials Database"}, "values": {"band_gap_eV": 7.97, "gap_type": "indirect", "valence_top_at": "near k = (0.28, 0.14, 0)", "conduction_bottom_at": "Γ", "least_direct_gap_eV": 8.16, "least_direct_gap_at": "near k = (0.06, 0, 0)", "band_gap_with_spin_orbit_eV": 7.97}, "ground_state": {"method": "r²SCAN", "program": "dft", "energy_above_hull_meV_per_atom": 37, "band_gap_eV": 6.82, "magnetic_order": "none"}, "notes_on_the_results": {"notes": ["Spin–orbit coupling doesn't change the gap in r²SCAN on this structure, and so is taken not to change HSE06's.", "The remaining notes are on the crystal's structure and ground state.", "The crystal lies 37 meV per atom above another structure of this formula, one built by analogy with a form of SrSeO₄, in space group P2_1/c.", "Another structure of this formula, a measured one (COD 9004483) in space group Pnma, lies 34 meV per atom below the crystal."], "on_the_method": {"known_error": "In our tests on 19 crystals other than halides to which it gave over 6 eV, HSE06 missed the measured gap, mostly an edge of absorption, by 0.65 eV on average, and was usually too narrow."}}, "run_times": {"this_property": ["HSE06 single point with band energies (12 atoms, 32 k-points, bands at 5 k-points): 19 s on 16 vCPUs (Intel Xeon).", "r²SCAN+SOC single point with band energies (12 atoms, 75 k-points, with a search for the band edges over many further k-points): 11 s on 16 vCPUs (Intel Xeon).", "Together these used 8.0 vCPU-minutes.", "Of these, the runs added for a study of the band edges with spin–orbit coupling (methods run: r²SCAN+SOC) used 2.9 vCPU-minutes.", "A calculation may also rest on runs that weren't added for it."]}}